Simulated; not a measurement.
{"formula": "K3Ba2UO6", "space_group": "C2/m", "property": "effective masses", "method": {"name": "r²SCAN+U without spin–orbit coupling or phonons, as the bare bands' conductivity masses, averaged over each edge's carriers at 300 K", "program": "The DFT code and BoltzTraP2 26.3.1"}, "notes": ["A carrier's mass is the harmonic mean over directions.", "The distance to the next band is the least at one k-point, among the states within 0.1 eV of the edge.", "A density-of-states mass is that of one band with both spins which would hold as many carriers.", "The moments are held in their order, which a real crystal may have lost at 300 K. Another order, even of nearly the same energy, can halve or double a heavy mass.", "Values are capped at 50 mₑ. A heavier mass is only rough, and the interpolation's noise can make it far too light.", "These masses can depend strongly on the U, and with the same U two codes differed by a quarter in one of our tests. Real carriers in such a crystal may hop as small polarons, which are left out.", "In reality an actinide's 5f bands are much changed by spin–orbit coupling and by correlation, which are left out, so the figures for any edge that is made of them are only a rough guide.", "Coordinates of k are in the reciprocal axes of the conventional cell.", "The remaining notes are on the crystal's structure and ground state.", "The ground state's moments on uranium are the spins alone, without the orbital moments that spin–orbit coupling brings. The real moments on uranium, and their order, may be quite different, or they may vanish.", "In our tests on UO₂, CeO₂ and CeF₃, the gap in r²SCAN+U was about 1 to 3 eV too narrow (against the measured gaps in Chen and Kaltsoyannis, J. Phys. Chem. C 126, 11426, 2022; Lukens et al., Chemical Science, 2023; and Itoh et al., Journal of Luminescence, 2009).", "With spin–orbit coupling a gap in r²SCAN+U is usually too narrow, so it needn't be nearer the real one than the gap without.", "r²SCAN+U can choose the wrong magnetic order, or give one to a crystal that really has none."], "caution": "Some of these results are doubtful; see the notes after them.", "values": {"electron_mass_mₑ": 2.9, "electron_masses_by_direction_mₑ": {"at 14° from the normal to the ab plane": 1.9, "along b": 3.6, "at 14° from a": 4.1}, "electron_density_of_states_mass_mₑ": 4.1, "effective_density_of_conduction_states_at_300_K_per_cm3": 2e+20, "conduction_bottom_at": "near k = (0.03, 0.58, −0.03)", "distance_to_the_next_conduction_band_of_its_spin_eV": 0.16, "distance_to_the_conduction_bottom_of_the_other_spin_eV": 0.13, "hole_mass_mₑ": "over 50", "hole_masses_by_direction_mₑ": {"at 4° from a": "over 50", "along b": "over 50", "at 4° from the normal to the ab plane": "over 50"}, "hole_density_of_states_mass_mₑ": 18, "effective_density_of_valence_states_at_300_K_per_cm3": 1.9e+21, "valence_top_at": "Γ", "distance_to_the_next_valence_band_of_its_spin_eV": 1.4, "distance_to_the_valence_top_of_the_other_spin_eV": 1.41}, "structure": {"cell": {"a": 6.572, "b": 11.421, "c": 6.562, "beta": 109.73}, "sites": [["K", "2a", 0, 0, 0], ["K", "4g", 0, 0.3416, 0], ["Ba", "4h", 0, 0.1673, 0.5], ["U", "2d", 0, 0.5, 0.5], ["O", "4i", 0.287, 0, 0.6932], ["O", "8j", 0.2039, 0.362, 0.6985]], "relaxed_in": "r²SCAN+U (U = 1 eV on uranium)", "starting_structure": "a calculated one from the Alexandria database"}, "ground_state": {"method": "r²SCAN+U", "program": "dft", "energy_above_hull_meV_per_atom": 0, "magnetic_order": "ferromagnetic", "kind_of_order_is_decided_in_this_method": false}, "notes_on_the_results": {"notes": ["Holes, whose edge lies at Γ: 140 mₑ at 4° from a, 210 along b and 430 at 4° from the normal to the ab plane, with a harmonic mean of 210. Their density-of-states mass, that of one band with both spins which would hold as many carriers as all their valleys do, is 18.2 mₑ. At the edge's own wavevector, the next band of its spin lies 1.49 eV lower. Among the states within 0.1 eV of the edge, that vertical distance falls to about 1.40 eV. The other spin's edge lies about 1.41 eV lower.", "HSE06 puts the conduction bottom at Γ, so the electrons' masses may differ from these.", "The remaining notes are on the crystal's structure and ground state.", "The magnetic order is undecided, since the lowest states are too close to rank with confidence.", "The gap depends on the order: in r²SCAN+U and on the same k-points, another state, with opposed spins and no net moment, has a gap that is 0.08 eV wider."], "on_the_method": {"known_error": "We have no test on magnets or on bands as narrow as its holes', whose masses depend strongly on the functional and the U, and whose real carriers often hop as small polarons."}}, "run_times": {"this_property": ["r²SCAN+U single point with band energies, 6 runs (12 atoms, 192 k-points, spin-polarised): from 18 s (bands at 78 k-points) to 77 s (bands at 320 k-points) on 16 vCPUs, summing to 4.1 min.", "BoltzTraP2, band interpolation and Boltzmann transport (12 atoms, 7 bands, 500 irreducible k-points): 7 s on 4 vCPUs (AMD EPYC).", "Together these used 66 vCPU-minutes."]}}